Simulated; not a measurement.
{"material": "amorphous BeMgO₂ on GaN", "family": "amorphous insulators on GaN and silicon carbide", "design": {"channel": "GaN", "host": "Be", "guest": "Mg", "share": 0.5, "nitrogen": 0}, "what": "one periodic stack of amorphous BeMgO₂ and GaN(0001), with two interfaces", "formula": "Be37Ga120Mg37H18N120O83", "method": "Quenched from the melt with the learned potential PET-MAD, and partly relaxed in r²SCAN with the channel's inner planes held. The barriers use this stack's line-up, HSE06 edges for the channel, and dielectric-dependent PBE0 edges for the vibrating glass. The channel is two mirrored halves, whose backs are capped with hydrogen and face each other across a gap.", "check_against_measurements": {"summary": "Barriers for holes were compared with 18 photoemission values from three groups, mostly of simple oxides on GaN. A change of insulator within one group's values was 0.63 eV off, against 1.03 eV for predicting no change, but among the metal oxides alone it was hardly better than predicting no change. Barriers for electrons failed the same check (1.6 eV off, no better than no change), and oxynitrides, the interface's own dipole and the other properties are unchecked.", "properties": {"barrier for holes": {"bar": "missed, with an error in a change of 0.63 eV, where 0.5 was allowed and predicting no change gives 1.03", "least_change_taken_as_resolved": "0.65 eV"}}, "failed": {"barrier for electrons": "an error in a change of 1.63 eV, against a bar of 0.50 and 1.60 for predicting no change"}}, "known_limit": "Against 12 measured cases on GaN and SiC, ten of this method's conduction edges were within about 0.8 eV, as often high as low. MgO's was about 3 eV too low, and that of an oxide of Al and Ti 1.5 eV too high. So a change in the barrier for electrons between insulators was no better than predicting none.", "caveats": ["By our own rule, a cell is partly crystallised if its cations' strongest Bragg peak is over half a perfect crystal's. Glassy ones have 0.15 to 0.4 of it, and some lie between.", "The hybrid's gaps of these glasses can miss those of real films by about 2 eV either way. Silica's is 9.9 eV against a measured 8.9 (Afanas'ev and Stesmans, 2000), and MgO's barriers on GaN are 2.3 eV for holes and 0.1 for electrons, against a measured 1.2 and 2.8 (Supardan and colleagues, 2019)."], "against_photoemission": "This very pair wasn't compared. In the check's MgO on GaN, the insulator's conduction edge over the channel's valence edge is 2.91 eV below one group's measured value, and the barrier for holes is 1.12 eV above one group's measured value. This design may miss by another amount.", "quench_ps": 14.4, "partly_crystallised": false, "strongest_bragg_peak_of_the_cations": 0.127, "barriers_ev": {"electrons": 2.191, "holes": 1.575}, "r2scan_gap_at_one_k_point_ev": 2.114, "largest_force_left_ev_angstrom": 0.05, "structure_from_learned_potential": {"lattice_angstrom": [[9.567, 5.524, 0.0], [-9.567, 5.524, 0.0], [0.0, 0.0, 45.391]], "sites_fractional": [["Ga", 0.0039, 0.5015, 0.6162], ["Ga", 0.1676, 0.8323, 0.6175], ["Ga", 0.0004, 0.9957, 0.6192], ["Ga", 0.1678, 0.3342, 0.6188], ["Ga", 0.3365, 0.6689, 0.6166], ["Ga", 0.3359, 0.1661, 0.6203], ["Ga", 0.501, 0.4975, 0.6199], ["Ga", 0.6666, 0.8357, 0.617], ["Ga", 0.4996, 0.997, 0.6149], ["Ga", 0.6741, 0.3404, 0.619], ["Ga", 0.8394, 0.6674, 0.6166], ["Ga", 0.8444, 0.171, 0.6168], ["N", 0.1697, 0.6678, 0.6032], ["N", 0.3333, 0.0011, 0.6038], ["N", 0.1681, 0.1661, 0.6057], ["N", 0.3365, 0.4992, 0.6046], ["N", 0.5025, 0.8328, 0.6016], ["N", 0.5031, 0.3328, 0.6052], ["N", 0.6684, 0.6661, 0.6052], ["N", 0.8365, 0.0003, 0.6044], ["N", 0.6721, 0.1703, 0.6053], ["N", 0.8366, 0.5009, 0.6029], ["N", 0.0021, 0.8337, 0.6029], ["N", 0.0062, 0.3366, 0.6025], ["Ga", 0.1671, 0.6671, 0.5604], ["Ga", 0.3326, 0.0004, 0.5608], ["Ga", 0.167, 0.1665, 0.5618], ["Ga", 0.3337, 0.4994, 0.5613], ["Ga", 0.5003, 0.8329, 0.5596], ["Ga", 0.5002, 0.3331, 0.5616], ["Ga", 0.6664, 0.6661, 0.5614], ["Ga", 0.8341, 0.9999, 0.5609], ["Ga", 0.6678, 0.1679, 0.5612], ["Ga", 0.8335, 0.4999, 0.5603], ["Ga", 0.0004, 0.8337, 0.5605], ["Ga", 0.0014, 0.334, 0.5602], ["N", 0.0, 0.5, 0.5468], ["N", 0.1667, 0.8333, 0.5468], ["N", 0.0, 0.0, 0.5468], ["N", 0.1667, 0.3333, 0.5468], ["N", 0.3333, 0.6667, 0.5468], ["N", 0.3333, 0.1667, 0.5468], ["N", 0.5, 0.5, 0.5468], ["N", 0.6667, 0.8333, 0.5468], ["N", 0.5, 0.0, 0.5468], ["N", 0.6667, 0.3333, 0.5468], ["N", 0.8333, 0.6667, 0.5468], ["N", 0.8333, 0.1667, 0.5468], ["Ga", 0.0, 0.5, 0.5037], ["Ga", 0.1667, 0.8333, 0.5037], ["Ga", 0.0, 0.0, 0.5037], ["Ga", 0.1667, 0.3333, 0.5037], ["Ga", 0.3333, 0.6667, 0.5037], ["Ga", 0.3333, 0.1667, 0.5037], ["Ga", 0.5, 0.5, 0.5037], ["Ga", 0.6667, 0.8333, 0.5037], ["Ga", 0.5, 0.0, 0.5037], ["Ga", 0.6667, 0.3333, 0.5037], ["Ga", 0.8333, 0.6667, 0.5037], ["Ga", 0.8333, 0.1667, 0.5037], ["N", 0.1667, 0.6667, 0.4896], ["N", 0.3333, 1.0, 0.4896], ["N", 0.1667, 0.1667, 0.4896], ["N", 0.3333, 0.5, 0.4896], ["N", 0.5, 0.8333, 0.4896], ["N", 0.5, 0.3333, 0.4896], ["N", 0.6667, 0.6667, 0.4896], ["N", 0.8333, 1.0, 0.4896], ["N", 0.6667, 0.1667, 0.4896], ["N", 0.8333, 0.5, 0.4896], ["N", 0.0, 0.8333, 0.4896], ["N", 1.0, 0.3333, 0.4896], ["Ga", 0.1667, 0.6667, 0.4465], ["Ga", 0.3333, 1.0, 0.4465], ["Ga", 0.1667, 0.1667, 0.4465], ["Ga", 0.3333, 0.5, 0.4465], ["Ga", 0.5, 0.8333, 0.4465], ["Ga", 0.5, 0.3333, 0.4465], ["Ga", 0.6667, 0.6667, 0.4465], ["Ga", 0.8333, 1.0, 0.4465], ["Ga", 0.6667, 0.1667, 0.4465], ["Ga", 0.8333, 0.5, 0.4465], ["Ga", 0.0, 0.8333, 0.4465], ["Ga", 1.0, 0.3333, 0.4465], ["N", 0.0, 0.5, 0.4324], ["N", 0.1667, 0.8333, 0.4324], ["N", 0.0, 0.0, 0.4324], ["N", 0.1667, 0.3333, 0.4324], ["N", 0.3333, 0.6667, 0.4324], ["N", 0.3333, 0.1667, 0.4324], ["N", 0.5, 0.5, 0.4324], ["N", 0.6667, 0.8333, 0.4324], ["N", 0.5, 0.0, 0.4324], ["N", 0.6667, 0.3333, 0.4324], ["N", 0.8333, 0.6667, 0.4324], ["N", 0.8333, 0.1667, 0.4324], ["Ga", 0.0, 0.5, 0.3893], ["Ga", 0.1667, 0.8333, 0.3893], ["Ga", 0.0, 0.0, 0.3893], ["Ga", 0.1667, 0.3333, 0.3893], ["Ga", 0.3333, 0.6667, 0.3893], ["Ga", 0.3333, 0.1667, 0.3893], ["Ga", 0.5, 0.5, 0.3893], ["Ga", 0.6667, 0.8333, 0.3893], ["Ga", 0.5, 0.0, 0.3893], ["Ga", 0.6667, 0.3333, 0.3893], ["Ga", 0.8333, 0.6667, 0.3893], ["Ga", 0.8333, 0.1667, 0.3893], ["N", 0.1667, 0.6667, 0.3752], ["N", 0.3333, 1.0, 0.3752], ["N", 0.1667, 0.1667, 0.3752], ["N", 0.3333, 0.5, 0.3752], ["N", 0.5, 0.8333, 0.3752], ["N", 0.5, 0.3333, 0.3752], ["N", 0.6667, 0.6667, 0.3752], ["N", 0.8333, 1.0, 0.3752], ["N", 0.6667, 0.1667, 0.3752], ["N", 0.8333, 0.5, 0.3752], ["N", 0.0, 0.8333, 0.3752], ["N", 1.0, 0.3333, 0.3752], ["H", 0.3333, 1.0, 0.3527], ["H", 0.1667, 0.1667, 0.3527], ["H", 0.3333, 0.5, 0.3527], ["H", 0.5, 0.8333, 0.3527], ["H", 0.6667, 0.6667, 0.3527], ["H", 0.6667, 0.1667, 0.3527], ["H", 0.8333, 0.5, 0.3527], ["H", 0.0, 0.8333, 0.3527], ["H", 1.0, 0.3333, 0.3527], ["Ga", 0.0018, 0.4983, 0.998], ["Ga", 0.1696, 0.8327, 0.0002], ["Ga", 0.0059, 0.9971, 0.9995], ["Ga", 0.1692, 0.3336, 0.0008], ["Ga", 0.3396, 0.6704, 0.0012], ["Ga", 0.3428, 0.1712, 0.9995], ["Ga", 0.5046, 0.4986, 0.0018], ["Ga", 0.6727, 0.834, 0.0008], ["Ga", 0.5125, 0.0017, 0.0009], ["Ga", 0.6718, 0.3298, 0.0035], ["Ga", 0.8371, 0.6606, 0.9966], ["Ga", 0.84, 0.1663, 0.9998], ["N", 0.1683, 0.6654, 0.0134], ["N", 0.3407, 0.0012, 0.0125], ["N", 0.1728, 0.1652, 0.0135], ["N", 0.3377, 0.5017, 0.0143], ["N", 0.5069, 0.8351, 0.0157], ["N", 0.5047, 0.332, 0.0159], ["N", 0.6738, 0.6669, 0.0133], ["N", 0.8416, 0.0013, 0.014], ["N", 0.6749, 0.1646, 0.0156], ["N", 0.8381, 0.4993, 0.0142], ["N", 0.0007, 0.828, 0.0136], ["N", 0.0026, 0.3342, 0.0141], ["Ga", 0.1663, 0.666, 0.0568], ["Ga", 0.3344, 0.0004, 0.0567], ["Ga", 0.1673, 0.1661, 0.0569], ["Ga", 0.3339, 0.5003, 0.0574], ["Ga", 0.5011, 0.8337, 0.0579], ["Ga", 0.5001, 0.3328, 0.0581], ["Ga", 0.6686, 0.6669, 0.0567], ["Ga", 0.8346, 0.0006, 0.057], ["Ga", 0.6679, 0.166, 0.058], ["Ga", 0.8349, 0.5013, 0.057], ["Ga", 0.9992, 0.832, 0.0567], ["Ga", 0.9999, 0.3338, 0.057], ["N", 0.0, 0.5, 0.0713], ["N", 0.1667, 0.8333, 0.0713], ["N", 0.0, 0.0, 0.0713], ["N", 0.1667, 0.3333, 0.0713], ["N", 0.3333, 0.6667, 0.0713], ["N", 0.3333, 0.1667, 0.0713], ["N", 0.5, 0.5, 0.0713], ["N", 0.6667, 0.8333, 0.0713], ["N", 0.5, 0.0, 0.0713], ["N", 0.6667, 0.3333, 0.0713], ["N", 0.8333, 0.6667, 0.0713], ["N", 0.8333, 0.1667, 0.0713], ["Ga", 0.0, 0.5, 0.1144], ["Ga", 0.1667, 0.8333, 0.1144], ["Ga", 0.0, 0.0, 0.1144], ["Ga", 0.1667, 0.3333, 0.1144], ["Ga", 0.3333, 0.6667, 0.1144], ["Ga", 0.3333, 0.1667, 0.1144], ["Ga", 0.5, 0.5, 0.1144], ["Ga", 0.6667, 0.8333, 0.1144], ["Ga", 0.5, 0.0, 0.1144], ["Ga", 0.6667, 0.3333, 0.1144], ["Ga", 0.8333, 0.6667, 0.1144], ["Ga", 0.8333, 0.1667, 0.1144], ["N", 0.1667, 0.6667, 0.1285], ["N", 0.3333, 1.0, 0.1285], ["N", 0.1667, 0.1667, 0.1285], ["N", 0.3333, 0.5, 0.1285], ["N", 0.5, 0.8333, 0.1285], ["N", 0.5, 0.3333, 0.1285], ["N", 0.6667, 0.6667, 0.1285], ["N", 0.8333, 1.0, 0.1285], ["N", 0.6667, 0.1667, 0.1285], ["N", 0.8333, 0.5, 0.1285], ["N", 0.0, 0.8333, 0.1285], ["N", 1.0, 0.3333, 0.1285], ["Ga", 0.1667, 0.6667, 0.1717], ["Ga", 0.3333, 1.0, 0.1717], ["Ga", 0.1667, 0.1667, 0.1717], ["Ga", 0.3333, 0.5, 0.1717], ["Ga", 0.5, 0.8333, 0.1717], ["Ga", 0.5, 0.3333, 0.1717], ["Ga", 0.6667, 0.6667, 0.1717], ["Ga", 0.8333, 1.0, 0.1717], ["Ga", 0.6667, 0.1667, 0.1717], ["Ga", 0.8333, 0.5, 0.1717], ["Ga", 0.0, 0.8333, 0.1717], ["Ga", 1.0, 0.3333, 0.1717], ["N", 0.0, 0.5, 0.1858], ["N", 0.1667, 0.8333, 0.1858], ["N", 0.0, 0.0, 0.1858], ["N", 0.1667, 0.3333, 0.1858], ["N", 0.3333, 0.6667, 0.1858], ["N", 0.3333, 0.1667, 0.1858], ["N", 0.5, 0.5, 0.1858], ["N", 0.6667, 0.8333, 0.1858], ["N", 0.5, 0.0, 0.1858], ["N", 0.6667, 0.3333, 0.1858], ["N", 0.8333, 0.6667, 0.1858], ["N", 0.8333, 0.1667, 0.1858], ["Ga", 0.0, 0.5, 0.2289], ["Ga", 0.1667, 0.8333, 0.2289], ["Ga", 0.0, 0.0, 0.2289], ["Ga", 0.1667, 0.3333, 0.2289], ["Ga", 0.3333, 0.6667, 0.2289], ["Ga", 0.3333, 0.1667, 0.2289], ["Ga", 0.5, 0.5, 0.2289], ["Ga", 0.6667, 0.8333, 0.2289], ["Ga", 0.5, 0.0, 0.2289], ["Ga", 0.6667, 0.3333, 0.2289], ["Ga", 0.8333, 0.6667, 0.2289], ["Ga", 0.8333, 0.1667, 0.2289], ["N", 0.1667, 0.6667, 0.243], ["N", 0.3333, 1.0, 0.243], ["N", 0.1667, 0.1667, 0.243], ["N", 0.3333, 0.5, 0.243], ["N", 0.5, 0.8333, 0.243], ["N", 0.5, 0.3333, 0.243], ["N", 0.6667, 0.6667, 0.243], ["N", 0.8333, 1.0, 0.243], ["N", 0.6667, 0.1667, 0.243], ["N", 0.8333, 0.5, 0.243], ["N", 0.0, 0.8333, 0.243], ["N", 1.0, 0.3333, 0.243], ["H", 0.3333, 1.0, 0.2654], ["H", 0.1667, 0.1667, 0.2654], ["H", 0.3333, 0.5, 0.2654], ["H", 0.5, 0.8333, 0.2654], ["H", 0.6667, 0.6667, 0.2654], ["H", 0.6667, 0.1667, 0.2654], ["H", 0.8333, 0.5, 0.2654], ["H", 0.0, 0.8333, 0.2654], ["H", 1.0, 0.3333, 0.2654], ["O", 0.9723, 0.1425, 0.7702], ["Be", 0.899, 0.1543, 0.6935], ["O", 0.429, 0.1058, 0.7512], ["O", 0.3104, 0.7309, 0.8343], ["Be", 0.6908, 0.1727, 0.9473], ["O", 0.533, 0.7567, 0.8654], ["O", 0.1638, 0.3321, 0.961], ["O", 0.5856, 0.9771, 0.8008], ["O", 0.9715, 0.3156, 0.7046], ["Be", 0.4859, 0.83, 0.6661], ["O", 0.8085, 0.6452, 0.8233], ["O", 0.9173, 0.8093, 0.8661], ["O", 0.6838, 0.729, 0.9048], ["O", 0.3621, 0.3856, 0.9023], ["Be", 0.0048, 0.355, 0.6687], ["O", 0.6567, 0.2984, 0.9632], ["O", 0.2221, 0.6781, 0.9101], ["Be", 0.3838, 0.1279, 0.7845], ["O", 0.6986, 0.3596, 0.661], ["O", 0.3971, 0.785, 0.7632], ["O", 0.0297, 0.4823, 0.7626], ["O", 0.4533, 0.2316, 0.8745], ["Mg", 0.1241, 0.158, 0.7446], ["Be", 0.8754, 0.341, 0.8391], ["O", 0.6239, 0.0412, 0.7464], ["Mg", 0.8102, 0.0276, 0.7433], ["O", 0.227, 0.0851, 0.7173], ["O", 0.0406, 0.8418, 0.9123], ["O", 0.6382, 0.8215, 0.6575], ["Be", 0.5325, 0.8546, 0.951], ["Be", 0.8617, 0.5154, 0.6717], ["O", 0.4893, 0.8085, 0.9171], ["Mg", 0.8866, 0.4117, 0.7317], ["O", 0.796, 0.9538, 0.8326], ["O", 0.2808, 0.5084, 0.8596], ["O", 0.9173, 0.559, 0.7039], ["Be", 0.0867, 0.8383, 0.876], ["Mg", 0.1616, 0.1561, 0.6829], ["Be", 0.3388, 0.7099, 0.9305], ["O", 0.2927, 0.2078, 0.7724], ["O", 0.1995, 0.4289, 0.8032], ["O", 0.1495, 0.8247, 0.658], ["O", 0.5342, 0.0183, 0.8573], ["Mg", 0.6395, 0.832, 0.8082], ["O", 0.5163, 0.8477, 0.7011], ["Mg", 0.3036, 0.6387, 0.7931], ["O", 0.2046, 0.5552, 0.705], ["Be", 0.9186, 0.9199, 0.6994], ["O", 0.7267, 0.2354, 0.9144], ["Mg", 0.5666, 0.1469, 0.8889], ["Be", 0.941, 0.8828, 0.8971], ["Mg", 0.7499, 0.8431, 0.8684], ["O", 0.5073, 0.4661, 0.9621], ["Mg", 0.9585, 0.0455, 0.8071], ["Be", 0.5393, 0.3346, 0.9505], ["Be", 0.2571, 0.4136, 0.8871], ["O", 0.0058, 0.8448, 0.7038], ["Be", 0.3525, 0.182, 0.7386], ["O", 0.7532, 0.8084, 0.7063], ["O", 0.1114, 0.16, 0.8364], ["Mg", 0.1343, 0.6669, 0.6855], ["Mg", 0.997, 0.1761, 0.875], ["Mg", 0.0074, 0.3286, 0.7866], ["Mg", 0.6612, 0.6075, 0.9365], ["Be", 0.6735, 0.8827, 0.6913], ["O", 0.8678, 0.5889, 0.7687], ["Be", 0.1294, 0.0291, 0.8388], ["Be", 0.7749, 0.6056, 0.7909], ["O", 0.2501, 0.8458, 0.7128], ["Mg", 0.8718, 0.5778, 0.8623], ["Mg", 0.2743, 0.3, 0.8099], ["O", 0.1685, 0.8548, 0.959], ["O", 0.6991, 0.2997, 0.7472], ["O", 0.1065, 0.8623, 0.7562], ["Be", 0.1703, 0.46, 0.8345], ["Mg", 0.5632, 0.3195, 0.8373], ["Mg", 0.9525, 0.7007, 0.7339], ["O", 0.4561, 0.5787, 0.721], ["O", 0.6671, 0.8479, 0.9605], ["O", 0.5043, 0.4948, 0.6618], ["O", 0.8327, 0.2505, 0.8096], ["Be", 0.5906, 0.0055, 0.7124], ["O", 0.9938, 0.492, 0.6571], ["Mg", 0.7176, 0.0832, 0.8378], ["Mg", 0.7952, 0.4394, 0.9351], ["Mg", 0.6258, 0.6895, 0.7438], ["O", 0.4633, 0.4104, 0.8239], ["Mg", 0.3199, 0.3385, 0.9433], ["Be", 0.1516, 0.9198, 0.7225], ["O", 0.342, 0.1667, 0.6614], ["Be", 0.1298, 0.8639, 0.7922], ["Be", 0.574, 0.1584, 0.7353], ["Be", 0.3301, 0.0783, 0.8807], ["O", 0.7413, 0.0471, 0.6988], ["Mg", 0.5143, 0.3204, 0.6825], ["O", 0.1065, 0.7027, 0.8003], ["O", 0.0009, 0.9671, 0.6594], ["Be", 0.0615, 0.8947, 0.9448], ["O", 0.0818, 0.71, 0.8611], ["Mg", 0.6695, 0.1782, 0.7839], ["O", 0.9909, 0.4914, 0.957], ["O", 0.0364, 0.9137, 0.8138], ["Mg", 0.6808, 0.6712, 0.6727], ["Mg", 0.3074, 0.8992, 0.7559], ["O", 0.6245, 0.5633, 0.7778], ["Be", 0.41, 0.6545, 0.8448], ["O", 0.3754, 0.7237, 0.9628], ["Mg", 0.58, 0.3689, 0.7642], ["O", 0.8533, 0.6641, 0.658], ["O", 0.0414, 0.4784, 0.8392], ["O", 0.9742, 0.0763, 0.709], ["O", 0.7526, 0.3733, 0.8548], ["O", 0.2949, 0.9737, 0.7979], ["O", 0.1042, 0.3535, 0.899], ["O", 0.5001, 0.9782, 0.6549], ["Be", 0.4791, 0.353, 0.8962], ["Be", 0.557, 0.742, 0.8984], ["O", 0.3763, 0.0037, 0.9032], ["Be", 0.9208, 0.7907, 0.8321], ["O", 0.5442, 0.1216, 0.7015], ["O", 0.54, 0.0126, 0.9586], ["Mg", 0.6799, 0.1632, 0.67], ["Be", 0.524, 0.541, 0.8064], ["O", 0.6022, 0.408, 0.9186], ["Mg", 0.1024, 0.5322, 0.8823], ["O", 0.1555, 0.3436, 0.6598], ["Mg", 0.3604, 0.0079, 0.9449], ["Mg", 0.3331, 0.519, 0.678], ["Mg", 0.3653, 0.7035, 0.7241], ["O", 0.9031, 0.9994, 0.8986], ["O", 0.9177, 0.4941, 0.8994], ["Mg", 0.0181, 0.3395, 0.9394], ["O", 0.8339, 0.6323, 0.9559], ["O", 0.2207, 0.3348, 0.7202], ["O", 0.3524, 0.6873, 0.6567], ["O", 0.4646, 0.3392, 0.7252], ["Mg", 0.4013, 0.8484, 0.8819], ["Be", 0.1401, 0.6753, 0.833], ["O", 0.996, 0.974, 0.9588], ["O", 0.4766, 0.6494, 0.812], ["O", 0.8736, 0.2047, 0.6572], ["Be", 0.0018, 0.5862, 0.7797], ["Be", 0.5615, 0.9094, 0.7682], ["Mg", 0.3496, 0.9951, 0.6817], ["Be", 0.0121, 0.8277, 0.6688], ["Mg", 0.0592, 0.6691, 0.9317], ["Be", 0.3818, 0.42, 0.7257], ["O", 0.8337, 0.1659, 0.9579], ["O", 0.1944, 0.9924, 0.8641], ["O", 0.5353, 0.2312, 0.799], ["O", 0.6808, 0.8571, 0.7657], ["Be", 0.1294, 0.4043, 0.7151], ["O", 0.3763, 0.1933, 0.9573], ["Mg", 0.8403, 0.9907, 0.9407], ["Be", 0.819, 0.3292, 0.8865], ["Mg", 0.4167, 0.9371, 0.8225], ["O", 0.8605, 0.2334, 0.8655]]}, "structure_after_r2scan": {"lattice_angstrom": [[9.567, 5.524, 0.0], [-9.567, 5.524, 0.0], [0.0, 0.0, 45.391]], "sites_fractional": [["Ga", 1.0, 0.5019, 0.6166], ["Ga", 0.1633, 0.8321, 0.6177], ["Ga", 0.9985, 0.9971, 0.6182], ["Ga", 0.1638, 0.3347, 0.6191], ["Ga", 0.3335, 0.6691, 0.6165], ["Ga", 0.3317, 0.1663, 0.6201], ["Ga", 0.4969, 0.4978, 0.6201], ["Ga", 0.6636, 0.8365, 0.6174], ["Ga", 0.4958, 0.9971, 0.6149], ["Ga", 0.6703, 0.341, 0.6191], ["Ga", 0.8351, 0.6681, 0.6167], ["Ga", 0.84, 0.1709, 0.6172], ["N", 0.1663, 0.6679, 0.6033], ["N", 0.3294, 0.0009, 0.6038], ["N", 0.1658, 0.1681, 0.6052], ["N", 0.3329, 0.4991, 0.6047], ["N", 0.4998, 0.8335, 0.6016], ["N", 0.4998, 0.3334, 0.6053], ["N", 0.6644, 0.6667, 0.6052], ["N", 0.8332, 0.0009, 0.6043], ["N", 0.6684, 0.1705, 0.6053], ["N", 0.8332, 0.5015, 0.6031], ["N", 0.9988, 0.8333, 0.6026], ["N", 0.0021, 0.3368, 0.6027], ["Ga", 0.1667, 0.6671, 0.5607], ["Ga", 0.332, 0.0003, 0.5609], ["Ga", 0.1669, 0.1671, 0.5618], ["Ga", 0.3333, 0.4994, 0.5614], ["Ga", 0.5001, 0.833, 0.5598], ["Ga", 0.4999, 0.3332, 0.5618], ["Ga", 0.6659, 0.6662, 0.5615], ["Ga", 0.8335, 1.0, 0.561], ["Ga", 0.6675, 0.168, 0.5614], ["Ga", 0.8332, 0.5, 0.5605], ["Ga", 0.0001, 0.8334, 0.5604], ["Ga", 0.0011, 0.3341, 0.5604], ["N", 0.0, 0.5, 0.5468], ["N", 0.1667, 0.8333, 0.5468], ["N", 0.0, 0.0, 0.5468], ["N", 0.1667, 0.3333, 0.5468], ["N", 0.3333, 0.6667, 0.5468], ["N", 0.3333, 0.1667, 0.5468], ["N", 0.5, 0.5, 0.5468], ["N", 0.6667, 0.8333, 0.5468], ["N", 0.5, 0.0, 0.5468], ["N", 0.6667, 0.3333, 0.5468], ["N", 0.8333, 0.6667, 0.5468], ["N", 0.8333, 0.1667, 0.5468], ["Ga", 0.0, 0.5, 0.5037], ["Ga", 0.1667, 0.8333, 0.5037], ["Ga", 0.0, 0.0, 0.5037], ["Ga", 0.1667, 0.3333, 0.5037], ["Ga", 0.3333, 0.6667, 0.5037], ["Ga", 0.3333, 0.1667, 0.5037], ["Ga", 0.5, 0.5, 0.5037], ["Ga", 0.6667, 0.8333, 0.5037], ["Ga", 0.5, 0.0, 0.5037], ["Ga", 0.6667, 0.3333, 0.5037], ["Ga", 0.8333, 0.6667, 0.5037], ["Ga", 0.8333, 0.1667, 0.5037], ["N", 0.1667, 0.6667, 0.4896], ["N", 0.3333, 1.0, 0.4896], ["N", 0.1667, 0.1667, 0.4896], ["N", 0.3333, 0.5, 0.4896], ["N", 0.5, 0.8333, 0.4896], ["N", 0.5, 0.3333, 0.4896], ["N", 0.6667, 0.6667, 0.4896], ["N", 0.8333, 1.0, 0.4896], ["N", 0.6667, 0.1667, 0.4896], ["N", 0.8333, 0.5, 0.4896], ["N", 0.0, 0.8333, 0.4896], ["N", 1.0, 0.3333, 0.4896], ["Ga", 0.1667, 0.6667, 0.4465], ["Ga", 0.3333, 1.0, 0.4465], ["Ga", 0.1667, 0.1667, 0.4465], ["Ga", 0.3333, 0.5, 0.4465], ["Ga", 0.5, 0.8333, 0.4465], ["Ga", 0.5, 0.3333, 0.4465], ["Ga", 0.6667, 0.6667, 0.4465], ["Ga", 0.8333, 1.0, 0.4465], ["Ga", 0.6667, 0.1667, 0.4465], ["Ga", 0.8333, 0.5, 0.4465], ["Ga", 0.0, 0.8333, 0.4465], ["Ga", 1.0, 0.3333, 0.4465], ["N", 0.0, 0.5, 0.4324], ["N", 0.1667, 0.8333, 0.4324], ["N", 0.0, 0.0, 0.4324], ["N", 0.1667, 0.3333, 0.4324], ["N", 0.3333, 0.6667, 0.4324], ["N", 0.3333, 0.1667, 0.4324], ["N", 0.5, 0.5, 0.4324], ["N", 0.6667, 0.8333, 0.4324], ["N", 0.5, 0.0, 0.4324], ["N", 0.6667, 0.3333, 0.4324], ["N", 0.8333, 0.6667, 0.4324], ["N", 0.8333, 0.1667, 0.4324], ["Ga", 0.0, 0.5, 0.3893], ["Ga", 0.1667, 0.8333, 0.3893], ["Ga", 0.0, 0.0, 0.3893], ["Ga", 0.1667, 0.3333, 0.3893], ["Ga", 0.3333, 0.6667, 0.3893], ["Ga", 0.3333, 0.1667, 0.3893], ["Ga", 0.5, 0.5, 0.3893], ["Ga", 0.6667, 0.8333, 0.3893], ["Ga", 0.5, 0.0, 0.3893], ["Ga", 0.6667, 0.3333, 0.3893], ["Ga", 0.8333, 0.6667, 0.3893], ["Ga", 0.8333, 0.1667, 0.3893], ["N", 0.1667, 0.6667, 0.3752], ["N", 0.3333, 1.0, 0.3752], ["N", 0.1667, 0.1667, 0.3752], ["N", 0.3333, 0.5, 0.3752], ["N", 0.5, 0.8333, 0.3752], ["N", 0.5, 0.3333, 0.3752], ["N", 0.6667, 0.6667, 0.3752], ["N", 0.8333, 1.0, 0.3752], ["N", 0.6667, 0.1667, 0.3752], ["N", 0.8333, 0.5, 0.3752], ["N", 0.0, 0.8333, 0.3752], ["N", 1.0, 0.3333, 0.3752], ["H", 0.3333, 1.0, 0.3527], ["H", 0.1667, 0.1667, 0.3527], ["H", 0.3333, 0.5, 0.3527], ["H", 0.5, 0.8333, 0.3527], ["H", 0.6667, 0.6667, 0.3527], ["H", 0.6667, 0.1667, 0.3527], ["H", 0.8333, 0.5, 0.3527], ["H", 0.0, 0.8333, 0.3527], ["H", 1.0, 0.3333, 0.3527], ["Ga", 0.9969, 0.4979, 0.9981], ["Ga", 0.1643, 0.8323, 0.0], ["Ga", 0.0008, 0.9966, 0.9996], ["Ga", 0.1643, 0.3332, 0.001], ["Ga", 0.3346, 0.6697, 0.0013], ["Ga", 0.3379, 0.1711, 0.9996], ["Ga", 0.5, 0.4981, 0.0019], ["Ga", 0.6673, 0.8337, 0.0007], ["Ga", 0.5075, 0.0009, 0.0008], ["Ga", 0.6669, 0.3293, 0.0034], ["Ga", 0.8315, 0.6593, 0.9965], ["Ga", 0.8351, 0.1663, 0.9998], ["N", 0.1638, 0.6653, 0.0134], ["N", 0.3362, 0.0007, 0.0125], ["N", 0.1684, 0.1648, 0.0135], ["N", 0.3336, 0.5015, 0.0144], ["N", 0.5024, 0.8347, 0.0157], ["N", 0.5004, 0.3316, 0.016], ["N", 0.6695, 0.6667, 0.0132], ["N", 0.8368, 0.001, 0.0139], ["N", 0.6702, 0.1641, 0.0156], ["N", 0.8334, 0.4988, 0.0142], ["N", 0.996, 0.8275, 0.0136], ["N", 0.9981, 0.3338, 0.0143], ["Ga", 0.1656, 0.666, 0.0567], ["Ga", 0.3339, 0.0003, 0.0566], ["Ga", 0.1669, 0.1661, 0.0568], ["Ga", 0.3334, 0.5004, 0.0573], ["Ga", 0.5006, 0.8338, 0.0578], ["Ga", 0.4997, 0.3328, 0.0581], ["Ga", 0.6683, 0.6671, 0.0566], ["Ga", 0.8341, 0.0006, 0.0569], ["Ga", 0.6675, 0.1659, 0.0579], ["Ga", 0.8344, 0.5012, 0.0569], ["Ga", 0.9985, 0.8318, 0.0566], ["Ga", 0.9992, 0.3337, 0.057], ["N", 0.0, 0.5, 0.0713], ["N", 0.1667, 0.8333, 0.0713], ["N", 0.0, 0.0, 0.0713], ["N", 0.1667, 0.3333, 0.0713], ["N", 0.3333, 0.6667, 0.0713], ["N", 0.3333, 0.1667, 0.0713], ["N", 0.5, 0.5, 0.0713], ["N", 0.6667, 0.8333, 0.0713], ["N", 0.5, 0.0, 0.0713], ["N", 0.6667, 0.3333, 0.0713], ["N", 0.8333, 0.6667, 0.0713], ["N", 0.8333, 0.1667, 0.0713], ["Ga", 0.0, 0.5, 0.1144], ["Ga", 0.1667, 0.8333, 0.1144], ["Ga", 0.0, 0.0, 0.1144], ["Ga", 0.1667, 0.3333, 0.1144], ["Ga", 0.3333, 0.6667, 0.1144], ["Ga", 0.3333, 0.1667, 0.1144], ["Ga", 0.5, 0.5, 0.1144], ["Ga", 0.6667, 0.8333, 0.1144], ["Ga", 0.5, 0.0, 0.1144], ["Ga", 0.6667, 0.3333, 0.1144], ["Ga", 0.8333, 0.6667, 0.1144], ["Ga", 0.8333, 0.1667, 0.1144], ["N", 0.1667, 0.6667, 0.1285], ["N", 0.3333, 1.0, 0.1285], ["N", 0.1667, 0.1667, 0.1285], ["N", 0.3333, 0.5, 0.1285], ["N", 0.5, 0.8333, 0.1285], ["N", 0.5, 0.3333, 0.1285], ["N", 0.6667, 0.6667, 0.1285], ["N", 0.8333, 1.0, 0.1285], ["N", 0.6667, 0.1667, 0.1285], ["N", 0.8333, 0.5, 0.1285], ["N", 0.0, 0.8333, 0.1285], ["N", 1.0, 0.3333, 0.1285], ["Ga", 0.1667, 0.6667, 0.1717], ["Ga", 0.3333, 1.0, 0.1717], ["Ga", 0.1667, 0.1667, 0.1717], ["Ga", 0.3333, 0.5, 0.1717], ["Ga", 0.5, 0.8333, 0.1717], ["Ga", 0.5, 0.3333, 0.1717], ["Ga", 0.6667, 0.6667, 0.1717], ["Ga", 0.8333, 1.0, 0.1717], ["Ga", 0.6667, 0.1667, 0.1717], ["Ga", 0.8333, 0.5, 0.1717], ["Ga", 0.0, 0.8333, 0.1717], ["Ga", 1.0, 0.3333, 0.1717], ["N", 0.0, 0.5, 0.1858], ["N", 0.1667, 0.8333, 0.1858], ["N", 0.0, 0.0, 0.1858], ["N", 0.1667, 0.3333, 0.1858], ["N", 0.3333, 0.6667, 0.1858], ["N", 0.3333, 0.1667, 0.1858], ["N", 0.5, 0.5, 0.1858], ["N", 0.6667, 0.8333, 0.1858], ["N", 0.5, 0.0, 0.1858], ["N", 0.6667, 0.3333, 0.1858], ["N", 0.8333, 0.6667, 0.1858], ["N", 0.8333, 0.1667, 0.1858], ["Ga", 0.0, 0.5, 0.2289], ["Ga", 0.1667, 0.8333, 0.2289], ["Ga", 0.0, 0.0, 0.2289], ["Ga", 0.1667, 0.3333, 0.2289], ["Ga", 0.3333, 0.6667, 0.2289], ["Ga", 0.3333, 0.1667, 0.2289], ["Ga", 0.5, 0.5, 0.2289], ["Ga", 0.6667, 0.8333, 0.2289], ["Ga", 0.5, 0.0, 0.2289], ["Ga", 0.6667, 0.3333, 0.2289], ["Ga", 0.8333, 0.6667, 0.2289], ["Ga", 0.8333, 0.1667, 0.2289], ["N", 0.1667, 0.6667, 0.243], ["N", 0.3333, 1.0, 0.243], ["N", 0.1667, 0.1667, 0.243], ["N", 0.3333, 0.5, 0.243], ["N", 0.5, 0.8333, 0.243], ["N", 0.5, 0.3333, 0.243], ["N", 0.6667, 0.6667, 0.243], ["N", 0.8333, 1.0, 0.243], ["N", 0.6667, 0.1667, 0.243], ["N", 0.8333, 0.5, 0.243], ["N", 0.0, 0.8333, 0.243], ["N", 1.0, 0.3333, 0.243], ["H", 0.3333, 1.0, 0.2654], ["H", 0.1667, 0.1667, 0.2654], ["H", 0.3333, 0.5, 0.2654], ["H", 0.5, 0.8333, 0.2654], ["H", 0.6667, 0.6667, 0.2654], ["H", 0.6667, 0.1667, 0.2654], ["H", 0.8333, 0.5, 0.2654], ["H", 0.0, 0.8333, 0.2654], ["H", 1.0, 0.3333, 0.2654], ["O", 0.9527, 0.1381, 0.7704], ["Be", 0.8867, 0.1541, 0.6941], ["O", 0.4111, 0.1058, 0.7511], ["O", 0.2907, 0.7316, 0.835], ["Be", 0.6791, 0.1681, 0.9472], ["O", 0.5133, 0.7531, 0.8651], ["O", 0.1551, 0.3326, 0.9614], ["O", 0.5632, 0.9743, 0.8009], ["O", 0.9579, 0.3161, 0.7048], ["Be", 0.478, 0.8302, 0.666], ["O", 0.7928, 0.636, 0.8241], ["O", 0.9006, 0.8098, 0.8662], ["O", 0.6631, 0.7209, 0.9043], ["O", 0.3515, 0.3929, 0.9024], ["Be", 0.9941, 0.3549, 0.669], ["O", 0.6458, 0.2964, 0.9633], ["O", 0.2072, 0.6757, 0.9105], ["Be", 0.364, 0.1281, 0.7846], ["O", 0.6901, 0.3603, 0.6611], ["O", 0.3775, 0.783, 0.7631], ["O", 0.0101, 0.4792, 0.7623], ["O", 0.4321, 0.2309, 0.8742], ["Mg", 0.107, 0.1585, 0.7446], ["Be", 0.8556, 0.3346, 0.8391], ["O", 0.6036, 0.0387, 0.7466], ["Mg", 0.7891, 0.026, 0.7444], ["O", 0.2105, 0.0864, 0.7171], ["O", 0.0257, 0.8406, 0.9123], ["O", 0.6332, 0.8241, 0.658], ["Be", 0.5215, 0.8525, 0.9508], ["Be", 0.8498, 0.5147, 0.6715], ["O", 0.4755, 0.8068, 0.917], ["Mg", 0.8674, 0.4089, 0.7315], ["O", 0.7739, 0.9489, 0.8326], ["O", 0.2574, 0.5061, 0.8596], ["O", 0.901, 0.5581, 0.704], ["Be", 0.0689, 0.8364, 0.8759], ["Mg", 0.1467, 0.1508, 0.6819], ["Be", 0.3254, 0.7083, 0.9306], ["O", 0.2753, 0.2085, 0.7724], ["O", 0.1755, 0.4249, 0.8034], ["O", 0.1409, 0.8254, 0.658], ["O", 0.5165, 0.0192, 0.8573], ["Mg", 0.6148, 0.8286, 0.8088], ["O", 0.5042, 0.8474, 0.701], ["Mg", 0.2773, 0.6379, 0.7932], ["O", 0.1913, 0.5571, 0.7046], ["Be", 0.9029, 0.9174, 0.7019], ["O", 0.711, 0.2288, 0.9144], ["Mg", 0.5526, 0.1541, 0.888], ["Be", 0.9261, 0.8822, 0.8969], ["Mg", 0.7321, 0.8389, 0.8684], ["O", 0.498, 0.464, 0.9623], ["Mg", 0.9371, 0.039, 0.8074], ["Be", 0.5275, 0.3311, 0.9506], ["Be", 0.2411, 0.4129, 0.887], ["O", 0.9919, 0.8446, 0.7033], ["Be", 0.3353, 0.1822, 0.7384], ["O", 0.7399, 0.8077, 0.7077], ["O", 0.0913, 0.1543, 0.8364], ["Mg", 0.1179, 0.6674, 0.6863], ["Mg", 0.9812, 0.1719, 0.8751], ["Mg", 0.9856, 0.3242, 0.7864], ["Mg", 0.6486, 0.6025, 0.9357], ["Be", 0.6625, 0.8837, 0.692], ["O", 0.8503, 0.5902, 0.7686], ["Be", 0.1102, 0.0239, 0.8384], ["Be", 0.7569, 0.6024, 0.7916], ["O", 0.2357, 0.8474, 0.7129], ["Mg", 0.8559, 0.5658, 0.8614], ["Mg", 0.2537, 0.2988, 0.8101], ["O", 0.1578, 0.8547, 0.959], ["O", 0.6805, 0.2985, 0.7473], ["O", 0.0885, 0.863, 0.7559], ["Be", 0.1457, 0.4559, 0.8345], ["Mg", 0.5429, 0.3188, 0.8372], ["Mg", 0.9353, 0.7008, 0.7338], ["O", 0.4429, 0.5789, 0.7206], ["O", 0.657, 0.8483, 0.9606], ["O", 0.4966, 0.4948, 0.6619], ["O", 0.8116, 0.247, 0.8094], ["Be", 0.5753, 0.005, 0.7126], ["O", 0.9837, 0.492, 0.6574], ["Mg", 0.6982, 0.0801, 0.8378], ["Mg", 0.7821, 0.4336, 0.9349], ["Mg", 0.6084, 0.6872, 0.7448], ["O", 0.4425, 0.4098, 0.8243], ["Mg", 0.3101, 0.339, 0.9431], ["Be", 0.1374, 0.9211, 0.7223], ["O", 0.3335, 0.1657, 0.6611], ["Be", 0.1107, 0.8625, 0.7919], ["Be", 0.556, 0.1579, 0.7353], ["Be", 0.3126, 0.0765, 0.8807], ["O", 0.7284, 0.0484, 0.6998], ["Mg", 0.502, 0.3196, 0.6827], ["O", 0.0914, 0.7005, 0.7997], ["O", 0.0006, 0.9724, 0.6581], ["Be", 0.0509, 0.8945, 0.9447], ["O", 0.0623, 0.7079, 0.8611], ["Mg", 0.6476, 0.1748, 0.7841], ["O", 0.9808, 0.4896, 0.9574], ["O", 0.0153, 0.907, 0.8138], ["Mg", 0.6714, 0.671, 0.6734], ["Mg", 0.2899, 0.8988, 0.7561], ["O", 0.6064, 0.5617, 0.7787], ["Be", 0.3877, 0.6522, 0.8446], ["O", 0.3648, 0.7227, 0.9628], ["Mg", 0.5612, 0.3677, 0.7644], ["O", 0.8442, 0.6658, 0.6579], ["O", 0.0175, 0.4752, 0.8395], ["O", 0.9606, 0.0752, 0.709], ["O", 0.7286, 0.361, 0.856], ["O", 0.2751, 0.9736, 0.7979], ["O", 0.0891, 0.3478, 0.8994], ["O", 0.4924, 0.9779, 0.6549], ["Be", 0.463, 0.353, 0.8959], ["Be", 0.5375, 0.7355, 0.8978], ["O", 0.3621, 0.0053, 0.9032], ["Be", 0.9034, 0.7833, 0.8326], ["O", 0.5303, 0.1216, 0.7013], ["O", 0.5299, 0.0107, 0.9587], ["Mg", 0.6699, 0.1636, 0.6705], ["Be", 0.5016, 0.5391, 0.8065], ["O", 0.5861, 0.4006, 0.9183], ["Mg", 0.0896, 0.5312, 0.8822], ["O", 0.1463, 0.3434, 0.66], ["Mg", 0.3504, 0.0076, 0.9448], ["Mg", 0.3219, 0.5189, 0.6784], ["Mg", 0.3519, 0.7043, 0.7241], ["O", 0.8865, 0.9967, 0.899], ["O", 0.9038, 0.4875, 0.8994], ["Mg", 0.0092, 0.3392, 0.9396], ["O", 0.8223, 0.6278, 0.9557], ["O", 0.2052, 0.3392, 0.7223], ["O", 0.3486, 0.687, 0.6564], ["O", 0.4484, 0.3391, 0.7251], ["Mg", 0.3885, 0.85, 0.882], ["Be", 0.1225, 0.6775, 0.8329], ["O", 0.9855, 0.9734, 0.9591], ["O", 0.4521, 0.6457, 0.8116], ["O", 0.8634, 0.2039, 0.6575], ["Be", 0.983, 0.584, 0.7794], ["Be", 0.5406, 0.9064, 0.7684], ["Mg", 0.337, 0.9931, 0.6814], ["Be", 0.0038, 0.8325, 0.6683], ["Mg", 0.044, 0.6667, 0.9316], ["Be", 0.3664, 0.4205, 0.7263], ["O", 0.8246, 0.1661, 0.9581], ["O", 0.1772, 0.9898, 0.864], ["O", 0.5153, 0.2298, 0.7992], ["O", 0.6599, 0.8545, 0.7663], ["Be", 0.1149, 0.4079, 0.716], ["O", 0.3662, 0.1924, 0.9575], ["Mg", 0.8298, 0.9913, 0.941], ["Be", 0.8048, 0.3217, 0.8866], ["Mg", 0.3965, 0.938, 0.8228], ["O", 0.8455, 0.2283, 0.8653]]}, "definitions": "The barrier for holes is the channel's valence edge less the insulator's, and that for electrons is the insulator's conduction edge less the channel's. By our own rule, the glass's valence edge passes over one filled level for every 20 anions, which in oxides usually puts it 0.2 to 0.7 eV under the highest, and with nitrogen can put it further. Its conduction edge passes over up to as many empty levels that are spread over fewer than ten atoms.", "run_times": ["r²SCAN and HSE06 on the channel's crystal (4 atoms): 11 s on 16 vCPUs (Intel Xeon).", "melt, quench and vibrations of the glass with PET-MAD, 6 runs (140 atoms): 1,438 to 3,359 s each on 4 vCPUs (AMD EPYC, Intel Xeon).", "r²SCAN relaxation of the glass in the DFT code, 6 runs (140 atoms): 114 to 483 s each on 16 vCPUs (AMD EPYC, Intel Xeon).", "levels of the glass in the DFT code, once with HSE06 and twice with dielectric-dependent PBE0, 6 runs (140 atoms): 265 to 585 s each on 16 vCPUs (AMD EPYC, Intel Xeon).", "melt and quench of the insulator on the channel with PET-MAD, 10 runs (325 atoms): 763 to 2,789 s each on 16 vCPUs (AMD EPYC, Intel Xeon).", "r²SCAN relaxation of the stack in the DFT code, 10 runs (415 atoms): 359 to 838 s each on 16 vCPUs (AMD EPYC, Intel Xeon)."]}